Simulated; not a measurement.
{"series": "Core levels after adsorption of PCl3 on the metals, nitrides and oxides that meet in selective deposition", "what_changes": "the surface", "about": "These values are gathered from the members' own records, and the series may have further members that aren't given here. A pair of members is compared in the methods that have both. The methods disagree on it if two put it in opposite orders, each by more than any stated margin, and it's otherwise too close to tell if one is within that margin. Signs are counted likewise. A percentage is null where the mean size is within the margin. Agreement between methods doesn't show that they're right.", "quantities": [{"quantity": "P 2p3/2 binding energy from the Fermi level, in eV", "methods_and_checks": ["Plane-wave PAW DFT in VASP 6.6.1, as the difference of total energies with and without a core hole, corrected on a surface for the hole's periodic images. Each functional takes the same structure, which r²SCAN+rVV10 in our DFT code relaxed, mostly from a learned potential's proposal. Each element's binding energies are tied to one measured line, so the functionals' agreement on their size shows little, and it's their changes between members that test them. The runs have a frozen core, and on our test molecules r²SCAN's 2p shifts of Al, Si, P and S were on average 6 to 7% larger than all-electron PySCF's, by up to 0.6 eV, and some metals' were off by as large a share or more. A small shift whose initial- and final-state parts nearly cancel can be off by a larger one. A member with unlike atoms of an element gives the sort that its note names. Unless the quantity names an element, that atom can be of another element from one member to the next, as the one that binds comes first. Outside metals each face has its own zero, its vacuum level, so a change of binding energy between faces includes that of their potentials, and spectra wouldn't show it as it stands. Members can differ in their site and coverage, and their own records have the known errors."], "members": [{"member": "bare Cu(111)", "note": "2p3/2 of P in PCl3, bonded to 3 Cl, and to Cu of the surface; its sort is unchecked against measurements", "r²SCAN": 132.39, "RPBE": 132.22, "PBEsol": 132.24}, {"member": "bare Ru(0001)", "note": "2p3/2 of P in PCl3, bonded to 3 Cl, and to Ru of the surface; its sort is unchecked against measurements", "r²SCAN": 131.34, "RPBE": 131.24, "PBEsol": 131.31}, {"member": "Ru(0001), with a quarter layer of O in hcp hollows (2×2)", "note": "2p3/2 of P in PCl3, bonded to 3 Cl, and to Ru of the surface; its sort is unchecked against measurements", "r²SCAN": 132.13, "RPBE": 132.0, "PBEsol": 132.01}], "agreement": {"margin": 0.1, "all methods": {"on_each_member's_sign": {"agree": 3, "disagree": 0}, "on_each_pair's_order": {"agree": 3, "disagree": 0}}, "RPBE against r²SCAN": {"on_each_member's_sign": {"agree": 3, "disagree": 0}, "on_each_pair's_order": {"agree": 3, "disagree": 0}, "mean_difference": -0.133, "mean_absolute_difference_as_percent_of_the_mean_size": 0.1, "mean_absolute_difference_in_changes_between_members_as_percent_of_their_mean_size": 6.7}, "PBEsol against r²SCAN": {"on_each_member's_sign": {"agree": 3, "disagree": 0}, "on_each_pair's_order": {"agree": 3, "disagree": 0}, "mean_difference": -0.1, "mean_absolute_difference_as_percent_of_the_mean_size": 0.1, "mean_absolute_difference_in_changes_between_members_as_percent_of_their_mean_size": 11.4}}}, {"quantity": "shift from free PCl3's P bonded to 3 Cl, in eV", "methods_and_checks": ["Plane-wave PAW DFT in VASP 6.6.1, as the difference of total energies with and without a core hole, corrected on a surface for the hole's periodic images. Each functional takes the same structure, which r²SCAN+rVV10 in our DFT code relaxed, mostly from a learned potential's proposal. Each element's binding energies are tied to one measured line, so the functionals' agreement on their size shows little, and it's their changes between members that test them. The runs have a frozen core, and on our test molecules r²SCAN's 2p shifts of Al, Si, P and S were on average 6 to 7% larger than all-electron PySCF's, by up to 0.6 eV, and some metals' were off by as large a share or more. A small shift whose initial- and final-state parts nearly cancel can be off by a larger one. A member with unlike atoms of an element gives the sort that its note names. Unless the quantity names an element, that atom can be of another element from one member to the next, as the one that binds comes first. Outside metals each face has its own zero, its vacuum level, so a change of binding energy between faces includes that of their potentials, and spectra wouldn't show it as it stands. Members can differ in their site and coverage, and their own records have the known errors."], "members": [{"member": "bare Cu(111)", "note": "2p3/2 of P in PCl3, bonded to 3 Cl, and to Cu of the surface; counted from free PCl3's P bonded to 3 Cl; its sort is unchecked against measurements", "r²SCAN": -2.62, "RPBE": -2.8, "PBEsol": -2.57}, {"member": "bare Ru(0001)", "note": "2p3/2 of P in PCl3, bonded to 3 Cl, and to Ru of the surface; counted from free PCl3's P bonded to 3 Cl; its sort is unchecked against measurements", "r²SCAN": -3.47, "RPBE": -3.52, "PBEsol": -3.25}, {"member": "Ru(0001), with a quarter layer of O in hcp hollows (2×2)", "note": "2p3/2 of P in PCl3, bonded to 3 Cl, and to Ru of the surface; counted from free PCl3's P bonded to 3 Cl; its sort is unchecked against measurements", "r²SCAN": -2.52, "RPBE": -2.62, "PBEsol": -2.42}, {"member": "hydroxylated monoclinic HfO₂(-111), with 2.3 terminal OH and 2.3 bridging OH per nm²", "note": "2p3/2 of P in PCl3, bonded to 3 Cl; counted from free PCl3's P bonded to 3 Cl; its own record has a doubt; its sort is unchecked against measurements. Its energy was slow to settle, probably as electrons drifted into a level that the hole pulls down, so every functional's value may include some or all of that transfer.", "HSE06": -0.89, "PBEsol": -1.12}]}, {"quantity": "Cl 2p3/2 binding energy from the Fermi level, in eV", "methods_and_checks": ["Plane-wave PAW DFT in VASP 6.6.1, as the difference of total energies with and without a core hole, corrected on a surface for the hole's periodic images. Each functional takes the same structure, which r²SCAN+rVV10 in our DFT code relaxed, mostly from a learned potential's proposal. Each element's binding energies are tied to one measured line, so the functionals' agreement on their size shows little, and it's their changes between members that test them. The runs have a frozen core, and on our test molecules r²SCAN's 2p shifts of Al, Si, P and S were on average 6 to 7% larger than all-electron PySCF's, by up to 0.6 eV, and some metals' were off by as large a share or more. A small shift whose initial- and final-state parts nearly cancel can be off by a larger one. A member with unlike atoms of an element gives the sort that its note names. Unless the quantity names an element, that atom can be of another element from one member to the next, as the one that binds comes first. Outside metals each face has its own zero, its vacuum level, so a change of binding energy between faces includes that of their potentials, and spectra wouldn't show it as it stands. Members can differ in their site and coverage, and their own records have the known errors."], "members": [{"member": "bare Cu(111)", "note": "2p3/2 of Cl in PCl3, bonded to P; its sort is unchecked against measurements", "r²SCAN": 199.31, "RPBE": 199.25, "PBEsol": 199.23}, {"member": "bare Ru(0001)", "note": "2p3/2 of Cl in PCl3, bonded to P, and to Ru of the surface; its sort is unchecked against measurements", "r²SCAN": 198.99, "RPBE": 198.97, "PBEsol": 199.0}, {"member": "Ru(0001), with a quarter layer of O in hcp hollows (2×2)", "note": "2p3/2 of Cl in PCl3, bonded to P; its sort is unchecked against measurements", "r²SCAN": 199.06, "RPBE": 199.03, "PBEsol": 199.01}], "agreement": {"margin": 0.1, "all methods": {"on_each_member's_sign": {"agree": 3, "disagree": 0}, "on_each_pair's_order": {"agree": 2, "disagree": 0, "too_close_to_tell": 1}}, "RPBE against r²SCAN": {"on_each_member's_sign": {"agree": 3, "disagree": 0}, "on_each_pair's_order": {"agree": 2, "disagree": 0, "too_close_to_tell": 1}, "mean_difference": -0.0367, "mean_absolute_difference_as_percent_of_the_mean_size": 0.0, "mean_absolute_difference_in_changes_between_members_as_percent_of_their_mean_size": 12.5}, "PBEsol against r²SCAN": {"on_each_member's_sign": {"agree": 3, "disagree": 0}, "on_each_pair's_order": {"agree": 2, "disagree": 0, "too_close_to_tell": 1}, "mean_difference": -0.04, "mean_absolute_difference_as_percent_of_the_mean_size": 0.0, "mean_absolute_difference_in_changes_between_members_as_percent_of_their_mean_size": 28.1}}}, {"quantity": "shift from free PCl3's Cl bonded to P, in eV", "methods_and_checks": ["Plane-wave PAW DFT in VASP 6.6.1, as the difference of total energies with and without a core hole, corrected on a surface for the hole's periodic images. Each functional takes the same structure, which r²SCAN+rVV10 in our DFT code relaxed, mostly from a learned potential's proposal. Each element's binding energies are tied to one measured line, so the functionals' agreement on their size shows little, and it's their changes between members that test them. The runs have a frozen core, and on our test molecules r²SCAN's 2p shifts of Al, Si, P and S were on average 6 to 7% larger than all-electron PySCF's, by up to 0.6 eV, and some metals' were off by as large a share or more. A small shift whose initial- and final-state parts nearly cancel can be off by a larger one. A member with unlike atoms of an element gives the sort that its note names. Unless the quantity names an element, that atom can be of another element from one member to the next, as the one that binds comes first. Outside metals each face has its own zero, its vacuum level, so a change of binding energy between faces includes that of their potentials, and spectra wouldn't show it as it stands. Members can differ in their site and coverage, and their own records have the known errors."], "members": [{"member": "bare Cu(111)", "note": "2p3/2 of Cl in PCl3, bonded to P; counted from free PCl3's Cl bonded to P; its sort is unchecked against measurements", "r²SCAN": -2.23, "RPBE": -2.44, "PBEsol": -2.23}, {"member": "bare Ru(0001)", "note": "2p3/2 of Cl in PCl3, bonded to P, and to Ru of the surface; counted from free PCl3's Cl bonded to P; its sort is unchecked against measurements", "r²SCAN": -2.36, "RPBE": -2.46, "PBEsol": -2.21}, {"member": "Ru(0001), with a quarter layer of O in hcp hollows (2×2)", "note": "2p3/2 of Cl in PCl3, bonded to P; counted from free PCl3's Cl bonded to P; its sort is unchecked against measurements", "r²SCAN": -2.12, "RPBE": -2.25, "PBEsol": -2.07}, {"member": "hydroxylated monoclinic HfO₂(-111), with 2.3 terminal OH and 2.3 bridging OH per nm²", "note": "2p3/2 of Cl in PCl3, bonded to P, and to Hf of the surface; counted from free PCl3's Cl bonded to P; its sort is unchecked against measurements", "r²SCAN": -0.86, "HSE06": -0.83, "PBEsol": -0.95}], "agreement": {"margin": 0.1, "all methods": {"on_each_member's_sign": {"agree": 4, "disagree": 0}, "on_each_pair's_order": {"agree": 5, "disagree": 0, "too_close_to_tell": 1}}, "PBEsol against r²SCAN": {"on_each_member's_sign": {"agree": 4, "disagree": 0}, "on_each_pair's_order": {"agree": 5, "disagree": 0, "too_close_to_tell": 1}, "mean_difference": 0.0275, "mean_absolute_difference_as_percent_of_the_mean_size": 3.8, "mean_absolute_difference_in_changes_between_members_as_percent_of_their_mean_size": 16.7}, "RPBE against r²SCAN": {"on_each_member's_sign": {"agree": 3, "disagree": 0}, "on_each_pair's_order": {"agree": 2, "disagree": 0, "too_close_to_tell": 1}, "mean_difference": -0.147, "mean_absolute_difference_as_percent_of_the_mean_size": 6.6, "mean_absolute_difference_in_changes_between_members_as_percent_of_their_mean_size": 45.8}}}, {"quantity": "shift from the substrate's own line, of a surface atom that the species has changed, in eV", "methods_and_checks": ["Plane-wave PAW DFT in VASP 6.6.1, as the difference of total energies with and without a core hole, corrected on a surface for the hole's periodic images. Each functional takes the same structure, which r²SCAN+rVV10 in our DFT code relaxed, mostly from a learned potential's proposal. Each element's binding energies are tied to one measured line, so the functionals' agreement on their size shows little, and it's their changes between members that test them. The runs have a frozen core, and on our test molecules r²SCAN's 2p shifts of Al, Si, P and S were on average 6 to 7% larger than all-electron PySCF's, by up to 0.6 eV, and some metals' were off by as large a share or more. A small shift whose initial- and final-state parts nearly cancel can be off by a larger one. A member with unlike atoms of an element gives the sort that its note names. Unless the quantity names an element, that atom can be of another element from one member to the next, as the one that binds comes first. Outside metals each face has its own zero, its vacuum level, so a change of binding energy between faces includes that of their potentials, and spectra wouldn't show it as it stands. Members can differ in their site and coverage, and their own records have the known errors."], "members": [{"member": "bare Cu(111)", "note": "2p3/2 of surface Cu bonded to 9 Cu, and to P of the species; its sort is unchecked against measurements", "r²SCAN": 0.51, "RPBE": 0.49, "PBEsol": 0.47}, {"member": "bare Ru(0001)", "note": "3d5/2 of surface Ru bonded to 9 Ru, and to P of the species; its sort is unchecked against measurements", "r²SCAN": -0.17, "RPBE": -0.19, "PBEsol": -0.2}, {"member": "Ru(0001), with a quarter layer of O in hcp hollows (2×2)", "note": "3d5/2 of surface Ru bonded to 9 Ru, and to P of the species; its sort is unchecked against measurements", "r²SCAN": -0.39, "RPBE": -0.37, "PBEsol": -0.38}, {"member": "hydroxylated monoclinic HfO₂(-111), with 2.3 terminal OH and 2.3 bridging OH per nm²", "note": "4f7/2 of surface Hf bonded to 6 O, and to Cl of the species; its sort is unchecked against measurements", "r²SCAN": 0.15, "HSE06": 0.17, "PBEsol": 0.14}], "agreement": {"margin": 0.1, "all methods": {"on_each_member's_sign": {"agree": 4, "disagree": 0}, "on_each_pair's_order": {"agree": 6, "disagree": 0}}, "PBEsol against r²SCAN": {"on_each_member's_sign": {"agree": 4, "disagree": 0}, "on_each_pair's_order": {"agree": 6, "disagree": 0}, "mean_difference": -0.0175, "mean_absolute_difference_as_percent_of_the_mean_size": 7.4, "mean_absolute_difference_in_changes_between_members_as_percent_of_their_mean_size": 5.6}, "RPBE against r²SCAN": {"on_each_member's_sign": {"agree": 3, "disagree": 0}, "on_each_pair's_order": {"agree": 3, "disagree": 0}, "mean_difference": -0.00667, "mean_absolute_difference_as_percent_of_the_mean_size": 5.6, "mean_absolute_difference_in_changes_between_members_as_percent_of_their_mean_size": 4.4}}}]}